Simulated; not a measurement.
{"formula": "C12H16O2", "space_group": "P2_1/c", "property": "electric field gradients and quadrupole couplings", "method": {"name": "r²SCAN+rVV10", "program": "dft", "known_error": "In our tests on 74 crystals, 83 quadrupole couplings of various elements lay typically 10% from the measured ones, and within 25% four times in five, though small ones can be far off."}, "notes": ["The gradients are for atoms at rest. Vzz is the tensor's principal value of largest size. A coupling is the size of eQVzz/h, for the isotope's tabulated quadrupole moment Q (Stone, IAEA, INDC(NDS)-0833, 2021). A site's number counts its element's sites in the structure's order.", "Our tests had no ²H. Where water or a CH₃, NH₃ or NH₄ group turns, a measured coupling is an average, and can be far smaller.", "The remaining notes are on the crystal's structure and ground state.", "In a crystal of molecules, the gap in r²SCAN+rVV10 was typically 35 to 45% narrower than by G₀W₀ in our tests."], "caution": "Some of these results are doubtful; see the notes after them.", "structure": {"cell": {"a": 8.194, "b": 5.385, "c": 12.845, "beta": 125.21}, "sites": [["C", "4e", 0.0122, 0.2425, 0.3534], ["C", "4e", 0.0421, 0.528, 0.0976], ["C", "4e", 0.1253, 0.6183, 0.0206], ["C", "4e", 0.2288, 0.1864, 0.9233], ["C", "4e", 0.3384, 0.5413, 0.0747], ["C", "4e", 0.3544, 0.2385, 0.5637], ["H", "4e", 0.1076, 0.6815, 0.5044], ["H", "4e", 0.1485, 0.0886, 0.6787], ["H", "4e", 0.2376, -0.0108, 0.9075], ["H", "4e", 0.2823, 0.2109, 0.3747], ["H", "4e", 0.3035, 0.1614, 0.1145], ["H", "4e", 0.3872, 0.635, 0.0213], ["H", "4e", 0.4371, 0.6028, 0.1739], ["H", "4e", 0.5106, 0.2094, 0.1094], ["O", "4e", 0.1195, 0.6389, 0.7384]], "relaxed_in": "r²SCAN+rVV10", "starting_structure": "a measured one from the Crystallography Open Database"}, "values": {"sites": {"C1": {"Vzz_1e21_V_per_m2": 5.67, "asymmetry": 0.17}, "C2": {"Vzz_1e21_V_per_m2": -0.45, "asymmetry": 0.4}, "C3": {"Vzz_1e21_V_per_m2": 0.87, "asymmetry": 0.9}, "C4": {"Vzz_1e21_V_per_m2": -0.63, "asymmetry": 0.49}, "C5": {"Vzz_1e21_V_per_m2": -0.52, "asymmetry": 0.45}, "C6": {"Vzz_1e21_V_per_m2": -0.67, "asymmetry": 0.87}, "H1": {"Vzz_1e21_V_per_m2": 2.77, "asymmetry": 0.03, "isotope": "2H", "quadrupole_coupling_size_MHz": 0.192, "highest_NQR_line_MHz": 0.145}, "H2": {"Vzz_1e21_V_per_m2": 2.76, "asymmetry": 0.03, "isotope": "2H", "quadrupole_coupling_size_MHz": 0.191, "highest_NQR_line_MHz": 0.144}, "H3": {"Vzz_1e21_V_per_m2": 2.73, "asymmetry": 0.02, "isotope": "2H", "quadrupole_coupling_size_MHz": 0.189, "highest_NQR_line_MHz": 0.143}, "H4": {"Vzz_1e21_V_per_m2": 2.68, "asymmetry": 0.03, "isotope": "2H", "quadrupole_coupling_size_MHz": 0.185, "highest_NQR_line_MHz": 0.14}, "H5": {"Vzz_1e21_V_per_m2": 2.68, "asymmetry": 0.02, "isotope": "2H", "quadrupole_coupling_size_MHz": 0.185, "highest_NQR_line_MHz": 0.14}, "H6": {"Vzz_1e21_V_per_m2": 2.72, "asymmetry": 0.03, "isotope": "2H", "quadrupole_coupling_size_MHz": 0.188, "highest_NQR_line_MHz": 0.142}, "H7": {"Vzz_1e21_V_per_m2": 2.75, "asymmetry": 0.01, "isotope": "2H", "quadrupole_coupling_size_MHz": 0.19, "highest_NQR_line_MHz": 0.143}, "H8": {"Vzz_1e21_V_per_m2": 2.7, "asymmetry": 0.01, "isotope": "2H", "quadrupole_coupling_size_MHz": 0.187, "highest_NQR_line_MHz": 0.141}, "O": {"Vzz_1e21_V_per_m2": -17.2, "asymmetry": 0.23, "Vzz_axis": "at 90° to its shortest bond (to C)", "isotope": "17O", "quadrupole_coupling_size_MHz": 10.7, "highest_NQR_line_MHz": 3.17}}}, "ground_state": {"method": "r²SCAN+rVV10", "program": "dft", "energy_above_hull_meV_per_atom": 150, "magnetic_order": "none"}, "notes_on_the_results": {"notes": ["By Löwdin's projections, O's p orbital along the axis of Vzz holds 1.85 electrons, and the two across it 1.45 each on average. These counts move charge from anions to cations, so they compare only between sites with like neighbours, and to about 0.03 electron. In our tests such counts followed large changes of a gradient, but not always those of about 10%.", "Where the asymmetry is near 1, Vzz's sign and axis say little.", "The remaining notes are on the crystal's structure and ground state.", "Its volume ends 7% smaller than in the measured structure from which it began. The calculation leaves out thermal and zero-point expansion."]}, "run_times": {"this_property": ["r²SCAN+rVV10 single point with electric field gradients (60 atoms, 90 k-points): 11 s on 16 vCPUs (Intel Xeon).", "r²SCAN+rVV10 single point (60 atoms, 90 k-points): 24 s on 16 vCPUs (Intel Xeon).", "Together these used 9.3 vCPU-minutes."]}}